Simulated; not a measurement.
{"formula": "TaMnGe", "space_group": "P-62m", "property": "orbital make-up of the electronic states", "method": {"name": "r²SCAN, with Löwdin's projections of the states", "program": "our DFT code", "known_error": "In our tests on 61 crystals, our DFT code and VASP agreed within 0.05 eV on a centre and 1 point on a share nine times in ten, but another choice of orbitals often changes a share by 10 to 60% of itself, and typically moves a centre by 0.1 eV, or by 0.3 for an early metal's d and 0.7 for a metal's p."}, "notes": ["Our DFT code projects the states on free atoms' orbitals, made orthogonal by Löwdin's method, and our own script averages over energy, so counts and shares are approximate.", "A shell's centre is the mean energy of the middle 80% of its filled states, over all its element's atoms, and its marks are the means around their 10% and 90% points. Its count includes its share of the bonds, so a formally empty shell has one too.", "Energies are from the Fermi level, and states are counted down to −12 eV, or −17 for Ta 5d, Ge 4s and Ge 4p. A shell may have gaps between its marks, so its centre is a mean and needn't be a level. Weight in a distant band can pull a mark far out, and the centre too.", "Densities of states are of both spins, and are converged to about 5%, except beside narrow peaks and in dips. Those at the Fermi level are averaged over about 0.1 eV, so beside a steep edge they take in its tail.", "The rest of the states lies in shells that aren't named, such as most elements' outer s, or in no orbital, as between the atoms. Most metals' empty p shells aren't projected on, so their neighbours' counts and shares take in part of that weight.", "These states are calculated without spin–orbit coupling, which would split Ta 5d.", "The remaining notes are on the crystal's structure and ground state.", "A non-collinear magnetic order, of which none was calculated, may be lower.", "r²SCAN can give a metal moments that are too large, or that the real one lacks, and can choose the wrong order.", "r²SCAN's large moments on Mn made several metals' volumes over 5% too large in our tests."], "caution": "The crystal's structure or ground state is in some doubt; see the notes after the results.", "values": {"filled_shells": {"Ta 5d": {"electrons_per_atom": 4.2, "centre_eV": -2.59, "lower_mark_eV": -6.5, "upper_mark_eV": -0.6}, "Mn 3d": {"electrons_per_atom": 5.8, "centre_eV": -2.5, "lower_mark_eV": -4.5, "upper_mark_eV": -0.7}, "Ge 4s": {"electrons_per_atom": 1.3, "centre_eV": -10.04, "lower_mark_eV": -11.2, "upper_mark_eV": -6.6}, "Ge 4p": {"electrons_per_atom": 3.2, "centre_eV": -4.09, "lower_mark_eV": -6.3, "upper_mark_eV": -1.7}}, "states_at_the_fermi_level_per_eV_per_atom": 0.4, "mean_states_per_eV_per_atom_in_ranges_from_the_fermi_level": {"−1.5 to 0 eV": 0.69, "−0.3 to 0 eV": 0.44, "0 to 0.3 eV": 0.46, "0 to 1.5 eV": 0.52}, "shares_at_the_fermi_level_percent": {"Mn 3d": 51, "Ta 5d": 35, "Ge 4p": 7, "Ge 4s": 1, "the rest": 6}, "states_at_the_fermi_level_per_eV_per_atom_of_its_element": {"Ta 5d": 0.43, "Mn 3d": 0.62, "Ge 4s": 0.007, "Ge 4p": 0.082}}, "structure": {"cell": {"a": 6.597, "c": 3.576}, "sites": [["Ta", "3f", 0.4117, 0, 0], ["Mn", "3g", 0.7469, 0, 0.5], ["Ge", "1a", 0, 0, 0], ["Ge", "2d", "1/3", "2/3", 0.5]], "relaxed_in": "r²SCAN", "starting_structure": "a calculated one from the Materials Project"}, "ground_state": {"method": "r²SCAN", "program": "our DFT code", "energy_above_hull_meV_per_atom": 0, "magnetic_order": "ferrimagnetic", "kind_of_order_is_decided_in_this_method": false}, "notes_on_the_results": {"notes": ["Within 1.5 eV of the Fermi level the density of states, per eV and atom and averaged over about 0.1 eV, is highest (1.07) at −0.95 eV. Within 1.5 eV of the Fermi level it is lowest (0.36) at +0.60 eV.", "The remaining notes are on the crystal's structure and ground state.", "The magnetic order is undecided, since most of the net moment is that of Mn spins, alone or in chains or layers, on which the other spins' couplings largely cancel, and no order was obtained that differs only in that these alternate.", "In its magnetic order, a distortion shifts atoms by up to 0.02 Å, which is averaged out in the structure that is given."]}, "run_times": {"this_property": ["Our DFT code, r²SCAN single point with density of states (9 atoms, 360 k-points, 2,592-point k-mesh for the density of states, spin-polarised): 64 s on 16 vCPUs (AMD EPYC)."]}}